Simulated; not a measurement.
{"material": "amorphous Hf₀.₈Sn₀.₂O₂ on 4H-SiC", "family": "amorphous insulators on GaN and silicon carbide", "design": {"channel": "4H-SiC", "host": "Hf", "guest": "Sn", "share": 0.2, "nitrogen": 0}, "what": "one cell of amorphous Hf₀.₈Sn₀.₂O₂", "formula": "Hf28Sn7O70", "method": "Quenched from the melt with the learned potential PET-MAD, which also gave the vibrations, and relaxed with its cell in r²SCAN (our DFT code). The gap with vibrations is from one snapshot, so its difference from the gap at rest is noisy. A gap is at Γ. It passes over one filled level for every 20 anions, and up to as many empty ones that are spread over fewer than ten atoms. The optical permittivity is from r²SCAN in VASP.", "check_against_measurements": {"summary": "Barriers for holes were compared with 18 photoemission values from three groups, mostly of simple oxides on GaN. A change of insulator within one group's values was 0.63 eV off, against 1.03 eV for predicting no change, but among the metal oxides alone it was hardly better than predicting no change. Barriers for electrons failed the same check (1.6 eV off, no better than no change), and oxynitrides, the interface's own dipole and the other properties are unchecked.", "properties": {"barrier for holes": {"bar": "missed, with an error in a change of 0.63 eV, where 0.5 was allowed and predicting no change gives 1.03", "least_change_taken_as_resolved": "0.65 eV"}}, "failed": {"barrier for electrons": "an error in a change of 1.63 eV, against a bar of 0.50 and 1.60 for predicting no change"}}, "known_limit": "Against 12 measured cases on GaN and SiC, ten of this method's conduction edges were within about 0.8 eV, as often high as low. MgO's was about 3 eV too low, and that of an oxide of Al and Ti 1.5 eV too high. So a change in the barrier for electrons between insulators was no better than predicting none.", "caveats": ["By our own rule, a cell is partly crystallised if its cations' strongest Bragg peak is over half a perfect crystal's. Glassy ones have 0.15 to 0.4 of it, and some lie between.", "The hybrid's gaps of these glasses can miss those of real films by about 2 eV either way. Silica's is 9.9 eV against a measured 8.9 (Afanas'ev and Stesmans, 2000), and MgO's barriers on GaN are 2.3 eV for holes and 0.1 for electrons, against a measured 1.2 and 2.8 (Supardan and colleagues, 2019)."], "quench_ps": 14.4, "partly_crystallised": false, "density_g_cm3": 8.284, "optical_permittivity_zz": 3.918, "gap_ev": {"r2scan": 4.187, "hse06": 5.29, "dielectric_dependent_pbe0": 6.101, "dielectric_dependent_pbe0_with_vibrations": 5.762}, "cations": {"Hf": {"anions_around": 6.357, "median_bond_angstrom": 2.107}, "Sn": {"anions_around": 5.429, "median_bond_angstrom": 2.034}}, "largest_force_left_ev_angstrom": 0.044, "structure_from_learned_potential": {"lattice_angstrom": [[11.136, 0.0, 0.0], [0.0, 11.136, 0.0], [0.0, 0.0, 11.136]], "sites_fractional": [["O", 0.0569, 0.7489, 0.5584], ["O", 0.4504, 0.2637, 0.0301], ["O", 0.8655, 0.2272, 0.2763], ["O", 0.5362, 0.8819, 0.0889], ["O", 0.2627, 0.4427, 0.8669], ["O", 0.4181, 0.2109, 0.7728], ["Hf", 0.472, 0.1289, 0.9216], ["Hf", 0.6732, 0.4361, 0.9294], ["Hf", 0.7283, 0.6778, 0.2627], ["Hf", 0.5011, 0.9335, 0.2716], ["Hf", 0.0209, 0.5928, 0.6664], ["Hf", 0.2379, 0.6376, 0.8756], ["Hf", 0.03, 0.601, 0.3252], ["O", 0.0591, 0.5266, 0.4947], ["O", 0.4259, 0.4127, 0.6894], ["O", 0.8911, 0.3594, 0.5163], ["Hf", 0.0711, 0.3398, 0.4635], ["O", 0.2727, 0.9007, 0.5851], ["O", 0.1961, 0.3183, 0.0625], ["Hf", 0.2471, 0.7329, 0.185], ["O", 0.4897, 0.9295, 0.4794], ["O", 0.2156, 0.6204, 0.685], ["Sn", 0.3612, 0.2732, 0.3944], ["Hf", 0.1238, 0.0336, 0.6041], ["O", 0.2679, 0.1375, 0.6256], ["O", 0.6415, 0.8298, 0.3326], ["O", 0.8983, 0.7144, 0.3766], ["O", 0.6092, 0.4052, 0.5519], ["O", 0.0879, 0.9619, 0.4389], ["O", 0.869, 0.3472, 0.8403], ["Sn", 0.7827, 0.0843, 0.3244], ["Hf", 0.8005, 0.1845, 0.9459], ["O", 0.6227, 0.0698, 0.2614], ["Hf", 0.9015, 0.2719, 0.678], ["O", 0.0787, 0.9776, 0.9782], ["O", 0.0552, 0.4039, 0.7071], ["O", 0.6653, 0.6324, 0.4369], ["O", 0.759, 0.4645, 0.3163], ["Hf", 0.6986, 0.8987, 0.0037], ["O", 0.739, 0.2132, 0.6303], ["O", 0.7999, 0.5782, 0.9286], ["O", 0.1402, 0.8774, 0.2047], ["O", 0.7556, 0.8493, 0.5644], ["Hf", 0.9644, 0.9227, 0.1268], ["O", 0.6316, 0.7451, 0.9238], ["O", 0.9599, 0.7938, 0.9923], ["O", 0.3043, 0.0704, 0.0002], ["Hf", 0.2405, 0.7296, 0.538], ["O", 0.3998, 0.782, 0.2528], ["O", 0.6058, 0.7241, 0.6806], ["Hf", 0.984, 0.8886, 0.8265], ["O", 0.9749, 0.2222, 0.9912], ["O", 0.1574, 0.2333, 0.8416], ["Sn", 0.1765, 0.0369, 0.3004], ["O", 0.0614, 0.5666, 0.8801], ["O", 0.4124, 0.6573, 0.8393], ["O", 0.7887, 0.8166, 0.1389], ["O", 0.638, 0.2753, 0.8481], ["O", 0.0363, 0.1923, 0.5843], ["O", 0.1335, 0.9957, 0.7746], ["Hf", 0.7517, 0.4814, 0.4956], ["O", 0.2395, 0.3605, 0.5354], ["O", 0.6393, 0.0702, 0.9572], ["O", 0.0259, 0.4186, 0.2998], ["O", 0.1985, 0.678, 0.361], ["O", 0.0665, 0.0933, 0.1747], ["Hf", 0.2683, 0.3111, 0.7095], ["Hf", 0.5944, 0.7825, 0.5066], ["Hf", 0.4184, 0.0272, 0.621], ["Sn", 0.9509, 0.6178, 0.0243], ["O", 0.9558, 0.9459, 0.6456], ["O", 0.147, 0.7866, 0.8356], ["Hf", 0.4919, 0.6919, 0.0276], ["Sn", 0.7503, 0.6827, 0.7806], ["O", 0.3197, 0.5821, 0.0757], ["Hf", 0.0507, 0.3753, 0.9016], ["O", 0.7521, 0.3282, 0.0602], ["Hf", 0.3477, 0.4068, 0.0224], ["O", 0.5174, 0.4966, 0.9871], ["O", 0.4227, 0.6774, 0.5509], ["O", 0.1788, 0.2033, 0.3786], ["Hf", 0.8684, 0.385, 0.1971], ["O", 0.5965, 0.6363, 0.1577], ["O", 0.9754, 0.4409, 0.0535], ["Hf", 0.5687, 0.2703, 0.664], ["O", 0.4687, 0.1873, 0.5321], ["O", 0.8246, 0.0457, 0.4913], ["O", 0.8693, 0.1129, 0.7875], ["O", 0.9277, 0.7243, 0.7636], ["O", 0.0899, 0.6419, 0.1519], ["O", 0.3064, 0.7863, 0.0049], ["Sn", 0.1381, 0.1517, 0.0179], ["O", 0.8735, 0.5888, 0.1854], ["O", 0.8999, 0.9488, 0.2991], ["O", 0.8425, 0.0276, 0.0432], ["Hf", 0.255, 0.9269, 0.8954], ["Hf", 0.7633, 0.0169, 0.6655], ["Hf", 0.9217, 0.8693, 0.4742], ["O", 0.5888, 0.0506, 0.6867], ["O", 0.6419, 0.5209, 0.7705], ["O", 0.838, 0.5693, 0.6342], ["O", 0.4003, 0.9733, 0.8052], ["O", 0.3527, 0.0424, 0.2953], ["O", 0.7849, 0.8933, 0.8238], ["Sn", 0.4865, 0.5804, 0.6939]]}, "structure_after_r2scan": {"lattice_angstrom": [[10.883, -0.087, -0.094], [-0.087, 11.487, 0.035], [-0.094, 0.035, 11.143]], "sites_fractional": [["O", 0.0549, 0.7355, 0.5557], ["O", 0.441, 0.2642, 0.0154], ["O", 0.8913, 0.2217, 0.2719], ["O", 0.5408, 0.9318, 0.1117], ["O", 0.2467, 0.4423, 0.8762], ["O", 0.392, 0.2058, 0.7438], ["Hf", 0.4708, 0.143, 0.8992], ["Hf", 0.6819, 0.429, 0.9187], ["Hf", 0.731, 0.6929, 0.2555], ["Hf", 0.5103, 0.9506, 0.2869], ["Hf", 0.012, 0.5849, 0.6637], ["Hf", 0.2359, 0.632, 0.8723], ["Hf", 0.0335, 0.5982, 0.3264], ["O", 0.0833, 0.5195, 0.4923], ["O", 0.4143, 0.4204, 0.7168], ["O", 0.9037, 0.3468, 0.4983], ["Hf", 0.0741, 0.3448, 0.4496], ["O", 0.2918, 0.8579, 0.6135], ["O", 0.1904, 0.3118, 0.0659], ["Hf", 0.2538, 0.7376, 0.1894], ["O", 0.5005, 0.9176, 0.4886], ["O", 0.2141, 0.6074, 0.6882], ["Sn", 0.3352, 0.2057, 0.4376], ["Hf", 0.1166, 0.0418, 0.6122], ["O", 0.2917, 0.0864, 0.5629], ["O", 0.6393, 0.8296, 0.3293], ["O", 0.9109, 0.7248, 0.3591], ["O", 0.5649, 0.4596, 0.5597], ["O", 0.1025, 0.9576, 0.4501], ["O", 0.8586, 0.3485, 0.8357], ["Sn", 0.8016, 0.1015, 0.3554], ["Hf", 0.7965, 0.1822, 0.9402], ["O", 0.6336, 0.082, 0.3066], ["Hf", 0.8942, 0.2734, 0.6657], ["O", 0.0736, 0.9727, 0.9716], ["O", 0.0552, 0.4024, 0.711], ["O", 0.6845, 0.6279, 0.4242], ["O", 0.7401, 0.4175, 0.3195], ["Hf", 0.6838, 0.9155, 0.0129], ["O", 0.7219, 0.3123, 0.6163], ["O", 0.7883, 0.5872, 0.9465], ["O", 0.1383, 0.8749, 0.2054], ["O", 0.7637, 0.8634, 0.5414], ["Hf", 0.9587, 0.9229, 0.1252], ["O", 0.6187, 0.7646, 0.9331], ["O", 0.9606, 0.7881, 0.9952], ["O", 0.305, 0.0711, 0.9922], ["Hf", 0.2455, 0.7101, 0.5409], ["O", 0.3823, 0.8199, 0.274], ["O", 0.6137, 0.7336, 0.6766], ["Hf", 0.9949, 0.8723, 0.8265], ["O", 0.9723, 0.2194, 0.9869], ["O", 0.1541, 0.2346, 0.843], ["Sn", 0.1714, 0.028, 0.2994], ["O", 0.0539, 0.5658, 0.8823], ["O", 0.4147, 0.6435, 0.8306], ["O", 0.7897, 0.8267, 0.1391], ["O", 0.6142, 0.2798, 0.8368], ["O", 0.058, 0.2013, 0.5983], ["O", 0.1573, 0.9926, 0.7741], ["Hf", 0.7363, 0.4579, 0.4913], ["O", 0.2533, 0.337, 0.535], ["O", 0.6366, 0.0762, 0.9397], ["O", 0.0272, 0.4237, 0.2926], ["O", 0.2044, 0.674, 0.3581], ["O", 0.0699, 0.0836, 0.1658], ["Hf", 0.2504, 0.3327, 0.7209], ["Hf", 0.5998, 0.7672, 0.4962], ["Hf", 0.4238, 0.9856, 0.6327], ["Sn", 0.95, 0.6153, 0.0334], ["O", 0.9627, 0.9386, 0.6493], ["O", 0.1534, 0.7827, 0.8378], ["Hf", 0.4905, 0.6587, 0.0151], ["Sn", 0.7392, 0.7022, 0.8079], ["O", 0.3217, 0.5752, 0.0767], ["Hf", 0.0425, 0.3755, 0.9074], ["O", 0.7473, 0.3192, 0.0532], ["Hf", 0.3407, 0.4017, 0.0272], ["O", 0.5246, 0.487, 0.9882], ["O", 0.4299, 0.6679, 0.5379], ["O", 0.1677, 0.2024, 0.3621], ["Hf", 0.8608, 0.3756, 0.1991], ["O", 0.5841, 0.6492, 0.1629], ["O", 0.9661, 0.4407, 0.0533], ["Hf", 0.5442, 0.3014, 0.6543], ["O", 0.499, 0.2254, 0.4976], ["O", 0.8279, 0.1046, 0.5317], ["O", 0.8463, 0.1274, 0.7704], ["O", 0.9163, 0.7141, 0.7575], ["O", 0.0906, 0.643, 0.1553], ["O", 0.3217, 0.7764, 0.0073], ["Sn", 0.1378, 0.1473, 0.0095], ["O", 0.8632, 0.5775, 0.1958], ["O", 0.9044, 0.9613, 0.3156], ["O", 0.8381, 0.0295, 0.0409], ["Hf", 0.2682, 0.9207, 0.9049], ["Hf", 0.7615, 0.9994, 0.6674], ["Hf", 0.9373, 0.8549, 0.4733], ["O", 0.5938, 0.0579, 0.6762], ["O", 0.6505, 0.5381, 0.7766], ["O", 0.8509, 0.5464, 0.5998], ["O", 0.4177, 0.9679, 0.8185], ["O", 0.3529, 0.0656, 0.3156], ["O", 0.7894, 0.8906, 0.8242], ["Sn", 0.4958, 0.5773, 0.6817]]}, "run_times": ["r²SCAN and HSE06 on the channel's crystal in our DFT code (8 atoms): 8 s on 16 vCPUs (Intel Xeon).", "melt, quench and vibrations of the glass with PET-MAD, 6 runs (105 atoms): 1,996 to 2,386 s each on 4 vCPUs (AMD EPYC).", "r²SCAN relaxation of the glass in our DFT code, 6 runs (105 atoms): 234 to 1,373 s each on 16 vCPUs (Intel Xeon).", "levels of the glass in our DFT code, once with HSE06 and twice with dielectric-dependent PBE0, 6 runs (105 atoms): 673 to 1,485 s each on 16 vCPUs (Intel Xeon).", "melt and quench of the insulator on the channel with PET-MAD, 10 runs (270 atoms): 1,132 to 1,553 s each on 16 vCPUs (AMD EPYC, Intel Xeon).", "r²SCAN relaxation of the stack in our DFT code, 10 runs (366 atoms): 255 to 755 s each on 16 vCPUs (Intel Xeon)."]}